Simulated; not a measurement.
{"series": "Responses to fields and strains: ZrO2 with n Sr on cation sites and n anion vacancies, in a cell of 32 formula units, as a (001) film at +2% strain", "what_changes": "the number n", "about": "These values are gathered from the members' own records, and the series may have further members that aren't given here. A pair of members is compared in the methods that have both. The methods disagree on it if two put it in opposite orders, each by more than any stated margin, and it's otherwise too close to tell if one is within that margin. Signs are counted likewise. A percentage is null where the mean size is within the margin. Agreement between methods doesn't show that they're right.", "quantities": [{"quantity": "the polar phase's static permittivity normal to the film", "methods_and_checks": ["DFT, for one domain at 0 K, from structures that the learned potential PET-MAD proposed. Each functional has its own relaxations. Against measurements, the static permittivity of stress-free cells in r²SCAN+rVV10 had errors of −31 to +145% (8 values) in HfO2 and its alloys and −11 to +27% (6 values) in ZrO2 and its alloys."], "members": [{"member": "n = 0 (Zr32O64)", "r²SCAN+rVV10": 28.6, "r²SCAN": 29.8, "PBEsol": 29.5, "LDA": 27.0}, {"member": "n = 1 (Zr31SrO63)", "r²SCAN+rVV10": 29.8, "r²SCAN": 31.3, "PBEsol": 30.8, "LDA": 28.2}, {"member": "n = 2 (Zr30Sr2O62)", "r²SCAN+rVV10": 30.9, "r²SCAN": 32.4, "PBEsol": 31.8, "LDA": 29.2}], "agreement": {"margin": 0.3, "all methods": {"on_each_member's_sign": {"agree": 3, "disagree": 0}, "on_each_pair's_order": {"agree": 3, "disagree": 0}}, "r²SCAN against r²SCAN+rVV10": {"on_each_member's_sign": {"agree": 3, "disagree": 0}, "on_each_pair's_order": {"agree": 3, "disagree": 0}, "mean_difference": 1.4, "mean_absolute_difference_as_percent_of_the_mean_size": 4.7, "mean_absolute_difference_in_changes_between_members_as_percent_of_their_mean_size": 13.0}, "PBEsol against r²SCAN+rVV10": {"on_each_member's_sign": {"agree": 3, "disagree": 0}, "on_each_pair's_order": {"agree": 3, "disagree": 0}, "mean_difference": 0.933, "mean_absolute_difference_as_percent_of_the_mean_size": 3.1, "mean_absolute_difference_in_changes_between_members_as_percent_of_their_mean_size": 4.3}, "LDA against r²SCAN+rVV10": {"on_each_member's_sign": {"agree": 3, "disagree": 0}, "on_each_pair's_order": {"agree": 3, "disagree": 0}, "mean_difference": -1.63, "mean_absolute_difference_as_percent_of_the_mean_size": 5.5, "mean_absolute_difference_in_changes_between_members_as_percent_of_their_mean_size": 4.3}}}, {"quantity": "the polar phase's e33, in C/m²", "methods_and_checks": ["DFT, for one domain at 0 K, from structures that the learned potential PET-MAD proposed. Each functional has its own relaxations. Signs are for an axis along the polarisation, as counted from the fluorite structure. This quantity wasn't checked against measurements in HfO2 or ZrO2."], "members": [{"member": "n = 0 (Zr32O64)", "r²SCAN+rVV10": -2.28, "r²SCAN": -2.16, "PBEsol": -2.19, "LDA": -2.35}, {"member": "n = 1 (Zr31SrO63)", "r²SCAN+rVV10": -2.18, "r²SCAN": -2.08, "PBEsol": -2.09, "LDA": -2.24}, {"member": "n = 2 (Zr30Sr2O62)", "r²SCAN": -2.0, "PBEsol": -2.0, "LDA": -2.14}]}, {"quantity": "the polar phase's d33 with its plane clamped, in pm/V", "methods_and_checks": ["DFT, for one domain at 0 K, from structures that the learned potential PET-MAD proposed. Each functional has its own relaxations. Signs are for an axis along the polarisation, as counted from the fluorite structure. This quantity wasn't checked against measurements in HfO2 or ZrO2."], "members": [{"member": "n = 0 (Zr32O64)", "r²SCAN+rVV10": -6.64, "r²SCAN": -6.19, "PBEsol": -6.59, "LDA": -6.95}, {"member": "n = 1 (Zr31SrO63)", "r²SCAN+rVV10": -6.65, "r²SCAN": -6.42, "PBEsol": -6.6, "LDA": -6.87}, {"member": "n = 2 (Zr30Sr2O62)", "r²SCAN": -6.6, "PBEsol": -6.69, "LDA": -6.87}]}, {"quantity": "the monoclinic phase's static permittivity normal to the film, with its long axis (when stress-free) in the film's plane and its twofold axis in the film's plane", "methods_and_checks": ["DFT, for one domain at 0 K, from structures that the learned potential PET-MAD proposed. Each functional has its own relaxations. Against measurements, the static permittivity of stress-free cells in r²SCAN+rVV10 had errors of −31 to +145% (8 values) in HfO2 and its alloys and −11 to +27% (6 values) in ZrO2 and its alloys."], "members": [{"member": "n = 0 (Zr32O64)", "r²SCAN+rVV10": 22.2, "r²SCAN": 22.6, "PBEsol": 23.3, "LDA": 22.0}, {"member": "n = 1 (Zr31SrO63)", "r²SCAN+rVV10": 22.1, "r²SCAN": 22.6, "PBEsol": 23.1, "LDA": 21.8}, {"member": "n = 2 (Zr30Sr2O62)", "note": "In r²SCAN+rVV10 the monoclinic cell lies 25% of the way from the pure phase to the tetragonal phase, so its permittivity can be far from an undistorted one's.", "r²SCAN+rVV10": 23.3, "r²SCAN": 23.7, "PBEsol": 23.9, "LDA": 22.4}], "agreement": {"margin": 0.2, "all methods": {"on_each_member's_sign": {"agree": 3, "disagree": 0}, "on_each_pair's_order": {"agree": 2, "disagree": 0, "too_close_to_tell": 1}}, "r²SCAN against r²SCAN+rVV10": {"on_each_member's_sign": {"agree": 3, "disagree": 0}, "on_each_pair's_order": {"agree": 2, "disagree": 0, "too_close_to_tell": 1}, "mean_difference": 0.433, "mean_absolute_difference_as_percent_of_the_mean_size": 1.9, "mean_absolute_difference_in_changes_between_members_as_percent_of_their_mean_size": 8.3}, "PBEsol against r²SCAN+rVV10": {"on_each_member's_sign": {"agree": 3, "disagree": 0}, "on_each_pair's_order": {"agree": 2, "disagree": 0, "too_close_to_tell": 1}, "mean_difference": 0.9, "mean_absolute_difference_as_percent_of_the_mean_size": 4.0, "mean_absolute_difference_in_changes_between_members_as_percent_of_their_mean_size": 41.7}, "LDA against r²SCAN+rVV10": {"on_each_member's_sign": {"agree": 3, "disagree": 0}, "on_each_pair's_order": {"agree": 2, "disagree": 0, "too_close_to_tell": 1}, "mean_difference": -0.467, "mean_absolute_difference_in_changes_between_members_as_percent_of_their_mean_size": 58.3}}}]}